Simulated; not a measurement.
{"formula": "Ca(XeF2)4(AsF6)2", "space_group": "P2_1", "property": "effective masses", "method": {"name": "r²SCAN+rVV10 without spin–orbit coupling or phonons, as the bare bands' conductivity masses, averaged over each edge's carriers at 300 K", "program": "The DFT code and BoltzTraP2 26.3.1", "known_error": "We have no test on bands as narrow as its holes', whose masses depend strongly on the functional, and whose real carriers often hop as small polarons, while in our tests the electrons' masses of 12 semiconductors were 8% off HSE06's."}, "notes": ["The layers lie in the ab plane.", "A carrier's mass is the harmonic mean over directions.", "The distance to the next band is the least at one k-point, among the states within 0.1 eV of the edge.", "A density-of-states mass gives the effective density of states at 300 K, and can lie under the conductivity mass where a band isn't parabolic.", "Spin–orbit coupling on its heavy atoms can change the masses markedly.", "Values are capped at 50 mₑ. A heavier mass is only rough, and the interpolation's noise can make it far too light.", "Coordinates of k are in the reciprocal axes of the conventional cell.", "The remaining notes are on the crystal's structure and ground state.", "The gap of a halide in r²SCAN+rVV10 is typically 25 to 35% too narrow, by our tests.", "With spin–orbit coupling a gap in r²SCAN+rVV10 is usually too narrow, so it needn't be nearer the real one than the gap without."], "caution": "Some of these results are doubtful; see the notes after them.", "structure": {"cell": {"a": 8.16, "b": 14.756, "c": 8.323, "beta": 111.69}, "sites": [["Ca", "2a", 0.1465, 0.0032, 0.0857], ["As", "2a", 0.2045, 0.4288, 0.3516], ["As", "2a", 0.2959, 0.1775, 0.7958], ["Xe", "2a", 0.1489, 0.7264, 0.0334], ["Xe", "2a", 0.2712, 0.9144, 0.6015], ["Xe", "2a", 0.327, 0.4502, 0.8813], ["Xe", "2a", 0.5042, 0.1704, 0.4026], ["F", "2a", -0.0049, 0.4297, 0.175], ["F", "2a", 0.0797, 0.6016, 0.9258], ["F", "2a", 0.0891, 0.4194, 0.8841], ["F", "2a", 0.1315, 0.3364, 0.4322], ["F", "2a", 0.1185, 0.5015, 0.4635], ["F", "2a", 0.1277, 0.2554, 0.7535], ["F", "2a", 0.1692, 0.1, 0.8696], ["F", "2a", 0.2005, 0.1327, 0.591], ["F", "2a", 0.2257, 0.8477, 0.1431], ["F", "2a", 0.222, 0.9842, 0.377], ["F", "2a", 0.26, 0.1374, 0.2282], ["F", "2a", 0.2654, 0.5213, 0.2573], ["F", "2a", 0.2853, 0.3576, 0.2318], ["F", "2a", 0.3251, 0.8477, 0.8224], ["F", "2a", 0.2595, 0.7058, 0.4324], ["F", "2a", 0.4064, 0.4286, 0.5222], ["F", "2a", 0.423, 0.2517, 0.7289], ["F", "2a", 0.4372, 0.9886, 0.1257], ["F", "2a", 0.3922, 0.2189, 0.0047], ["F", "2a", 0.4613, 0.0957, 0.8443]], "relaxed_in": "r²SCAN+rVV10", "starting_structure": "a measured one from the Crystallography Open Database"}, "values": {"electron_mass_mₑ": 2.4, "electron_masses_by_direction_mₑ": {"at 2° from a": 1.7, "along b": 2.0, "at 2° from the normal to the ab plane": 5.4}, "electron_mass_within_layers_mₑ": 1.9, "electron_density_of_states_mass_mₑ": 2.3, "effective_density_of_conduction_states_at_300_K_per_cm3": 8.9e+19, "conduction_bottom_at": "zone-boundary point k = (0.5, 0, −0.5)", "distance_to_the_next_conduction_band_eV": 0.0, "hole_mass_mₑ": 47, "hole_masses_by_direction_mₑ": {"at 5° from c": 20, "along b": "over 50", "at 5° from the normal to the bc plane": "over 50"}, "hole_mass_within_layers_mₑ": "over 50", "hole_density_of_states_mass_mₑ": 18, "effective_density_of_valence_states_at_300_K_per_cm3": 1.9e+21, "valence_top_at": "Γ", "distance_to_the_next_valence_band_eV": 0.0}, "ground_state": {"method": "r²SCAN+rVV10", "program": "dft", "energy_above_hull_meV_per_atom": 9, "magnetic_order": "none"}, "notes_on_the_results": {"notes": ["Holes, whose edge lies at Γ: 19.9 mₑ at 5° from c, 140 along b and 160 at 5° from the normal to the bc plane, with a harmonic mean of 47.0. Within the layers the mass runs from 100 mₑ along a to 140 along b, with a harmonic mean of 120. Their density-of-states mass, with all bands and valleys, is 17.7 mₑ. At the edge's own wavevector, the next band lies 0.01 eV lower. Among the states within 0.1 eV of the edge, that vertical distance falls to zero.", "With spin–orbit coupling the valence top is at a point near k = (0.17, 0, 0.08), so the holes' masses may differ from these.", "The remaining notes are on the crystal's structure and ground state.", "The crystal's relaxation moved far from the starting structure.", "Its volume ends 8% smaller than in the measured structure from which it began. The calculation leaves out thermal and zero-point expansion.", "The ground state's band edges weren't searched for again with spin–orbit coupling, so its gap with that may be too wide."]}, "run_times": {"this_property": ["r²SCAN+rVV10 single point with band energies, 6 runs (54 atoms, 12 k-points): from 36 s (bands at 24 k-points) to 7.4 min (bands at 320 k-points) on 16 vCPUs (AMD EPYC), summing to 22 min.", "BoltzTraP2, band interpolation and Boltzmann transport (54 atoms, 16 bands, 377 irreducible k-points): 12 s on 4 vCPUs (AMD EPYC).", "Together these used 5.9 vCPU-hours."]}}